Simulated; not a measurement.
{"formula": "MoAlB", "space_group": "Cmcm", "property": "Seebeck coefficient against doping and temperature", "of": {"carriers": "electrons"}, "method": {"name": "Boltzmann equation at a constant relaxation time, on HSE06's bands with spin–orbit coupling, as our own script fitted them to its levels and r²SCAN's", "program": "The DFT code and BoltzTraP2 26.3.1", "known_error": "In our tests on five undoped semimetals at 300 K, it had the wrong sign in two, and missed the measured coefficients by 8 to 79 μV/K, while it gave another, Fe₂VAl, a false gap of about 1 eV. In later tests with the DFT code on ScAs and WSi₂, whose bands overlap by over 1 eV, it had the right signs, and missed their small coefficients by up to 7 μV/K. Our only test on a doped crystal whose bands overlap by over 0.1 eV in r²SCAN was Cu₃SbSe₄, which is really a semiconductor, and there it missed measured coefficients by up to 370 μV/K."}, "notes": ["Each mass is that of one parabolic band with as many electrons and the same conductivity or Seebeck coefficient. Those are of the electrons alone, and count the undoped crystal's own among them.", "The values without an axis are for grains of all orientations side by side.", "While one sign of carrier conducts, the coefficient depends on how the relaxation time changes with energy, and not on its length. The second set of values has scattering in proportion to the density of states, which in doped crystals missed measurements by more, nearly always falling short, and sometimes had the wrong sign. Among undoped semimetals it had the measured sign in CoSi, NbP, NbAs, TaAs and ScAs, but on r²SCAN's bands not in Fe₂VAl.", "Doping only moves the Fermi level in the static crystal's bands, which is crude at 10²¹ per cm³. Phonon drag and polarons are left out, and whether the crystal can be so doped or so heated isn't calculated."], "caution": "Some of these results are doubtful; see the notes after them.", "values": {"net_doping_per_cm3": [1e+18, 1e+19, 1e+20, 1e+21], "seebeck_coefficient_microvolt_per_K": {"300 K": [-11, -11, -11, -5], "600 K": [-18, -18, -17, -13], "900 K": [-18, -18, -18, -19]}, "seebeck_coefficient_with_scattering_by_density_of_states_microvolt_per_K": {"300 K": [-10, -10, -11, -11], "600 K": [-14, -14, -15, -17], "900 K": [-16, -16, -16, -19]}, "seebeck_coefficient_by_axis_microvolt_per_K": {"a": {"300 K": [-9, -9, -8, -1], "600 K": [-12, -12, -12, -6], "900 K": [-9, -9, -9, -9]}, "b": {"300 K": [-35, -35, -35, -26], "600 K": [-61, -61, -60, -51], "900 K": [-75, -75, -75, -70]}, "c": {"300 K": [-11, -11, -10, -6], "600 K": [-16, -16, -16, -13], "900 K": [-18, -18, -18, -18]}}, "conductivity_over_relaxation_time_1e18_per_ohm_m_s": {"300 K": [200, 200, 200, 220], "600 K": [200, 200, 200, 210], "900 K": [200, 200, 200, 210]}, "conductivity_over_relaxation_time_by_axis_1e18_per_ohm_m_s": {"a": {"300 K": [360, 370, 370, 380], "600 K": [350, 350, 360, 370], "900 K": [350, 350, 350, 370]}, "b": {"300 K": [48, 48, 50, 66], "600 K": [49, 50, 51, 66], "900 K": [52, 52, 54, 68]}, "c": {"300 K": [190, 190, 190, 210], "600 K": [190, 190, 190, 200], "900 K": [190, 190, 190, 200]}}, "undoped_seebeck_coefficient_microvolt_per_K": {"300 K": -11, "600 K": -18, "900 K": -18}, "undoped_seebeck_coefficient_with_scattering_by_density_of_states_microvolt_per_K": {"300 K": -10, "600 K": -14, "900 K": -16}, "undoped_seebeck_coefficient_by_axis_microvolt_per_K": {"a": {"300 K": -9, "600 K": -12, "900 K": -9}, "b": {"300 K": -35, "600 K": -61, "900 K": -75}, "c": {"300 K": -11, "600 K": -16, "900 K": -18}}, "undoped_conductivity_over_relaxation_time_1e18_per_ohm_m_s": {"300 K": 200, "600 K": 200, "900 K": 200}, "undoped_conductivity_over_relaxation_time_by_axis_1e18_per_ohm_m_s": {"a": {"300 K": 360, "600 K": 350, "900 K": 350}, "b": {"300 K": 48, "600 K": 49, "900 K": 52}, "c": {"300 K": 190, "600 K": 190, "900 K": 190}}, "undoped_carriers_of_each_sign_per_cm3": {"300 K": 1.4e+21, "600 K": 1.4e+21, "900 K": 1.5e+21}, "fermi_level_above_the_conduction_band_bottom_eV": {"300 K": [0.21, 0.22, 0.22, 0.29], "600 K": [0.21, 0.21, 0.22, 0.29], "900 K": [0.21, 0.21, 0.22, 0.29]}, "conductivity_mass_in_electron_masses": {"300 K": [0.34, 0.34, 0.35, 0.41], "600 K": [0.37, 0.37, 0.38, 0.43], "900 K": [0.4, 0.4, 0.41, 0.45]}, "seebeck_mass_in_electron_masses": {"300 K": [1.4, 1.4, 1.4, 1.1], "600 K": [1.4, 1.4, 1.4, 1.2], "900 K": [1.3, 1.3, 1.3, 1.2]}, "highest_power_factor_over_relaxation_time_1e10_W_per_m_K2_s": {"300 K": 2.7, "600 K": 6.1, "900 K": 7.3}, "doping_at_that_power_factor_per_cm3": {"300 K": 1e+17, "600 K": 1e+17, "900 K": 1e+21}, "seebeck_coefficient_at_that_power_factor_microvolt_per_K": {"300 K": -11, "600 K": -18, "900 K": -19}, "overlap_of_these_bands_eV": 0.87}, "structure": {"cell": {"a": 3.203, "b": 13.976, "c": 3.098}, "sites": [["Mo", "4c", 0, 0.0893, 0.25], ["Al", "4c", 0, 0.3014, 0.25], ["B", "4c", 0, 0.4664, 0.25]], "relaxed_in": "r²SCAN", "starting_structure": "a measured one from the Crystallography Open Database"}, "ground_state": {"method": "r²SCAN", "program": "dft", "energy_above_hull_meV_per_atom": 0, "magnetic_order": "none"}, "notes_on_the_results": {"notes": ["The bands are r²SCAN's, corrected by a fit to HSE06's own levels at 115 k-points. Near the edges the fit misses a point that is left out of it by about 20 meV, on average.", "The bands have an overlap of 0.87 eV, against an overlap of 0.77 eV in r²SCAN with spin–orbit coupling. A narrow gap or an overlap can change much with the method, and these results with it.", "Within 0.3 eV of their bottom, the conduction bands have minima at a point near k = (0.1, 1, 0.22) (4 valleys), at a point near k = (0, 1, 0.41) (2 valleys, 0.06 eV higher), at a point near k = (0, 0, 0.17) (2 valleys, 0.09 eV higher) and at a point near k = (0.22, 1, 0) (2 valleys, 0.21 eV higher). Here k is in the reciprocal axes of the conventional cell. Valleys with a barrier of under 15 meV between them count as one.", "BoltzTraP2 interpolated the bands from 615 k-points that symmetry leaves distinct, and misses further points in and around the overlap by about 10 meV.", "If the real crystal has a gap, even HSE06 may leave it too narrow or closed, since the structure was relaxed without one, which can move the bonds that set it.", "The undoped crystal's own electrons and holes change the coefficient by 10 μV/K or more up to 10²¹ per cm³ at 300 K, up to 10²¹ at 600 K and up to 10²¹ at 900 K, and the second set's often at heavier doping and lower temperature too. Those values hang on the overlap, and on giving electrons and holes the same relaxation time.", "The undoped values hang on the overlap, and the coefficient above all on the assumption that electrons and holes have the same relaxation time.", "The highest power factor is sought among the dopings of 10¹⁷ to 10²¹ per cm³ that give the coefficient the carriers' own sign, and leave the Fermi level within 0.5 eV of the overlap. At 300, 600 and 900 K it is still rising at one of those limits. At 300, 600 and 900 K its coefficient is under 100 μV/K in size, so the carriers' own conduction of heat would leave a poor thermoelectric."]}, "run_times": {"this_property": ["r²SCAN+SOC single point with band energies, 7 runs (6 atoms, 720 k-points): from 10 s (bands at 146 k-points) to 14 s (bands at 255 k-points) on 16 vCPUs (AMD EPYC), summing to 82 s.", "Gaussian-process model of a hybrid's correction to the bands, 5 runs: 1 s each on 4 vCPUs, summing to 5 s.", "HSE06+SOC single point with band energies, 4 runs (6 atoms, 100 k-points, light settings): from 3.4 min (bands at 20 k-points) to 4.9 min (bands at 28 k-points) on 16 vCPUs (AMD EPYC), summing to 16 min.", "BoltzTraP2, band interpolation and Boltzmann transport (6 atoms, 6 bands, 615 irreducible k-points): 7 s on 4 vCPUs (AMD EPYC).", "BoltzTraP2, band interpolation and search for valleys (6 atoms, 6 bands, 615 irreducible k-points): 5 s on 4 vCPUs (AMD EPYC).", "Together these used 4.6 vCPU-hours."]}}